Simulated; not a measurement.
{"formula": "Sc2Mn3Ni", "space_group": "C2/m", "property": "relaxed structure and formation energy", "method": {"name": "r²SCAN", "program": "dft", "known_error": "On magnetic metals in our tests, it missed measured formation enthalpies by 0.08 eV per atom and volumes by 2% on average. Its competing phases and elements may have used any of our builds. Put on one zero, their energies agreed within 0.13 meV per atom in nine of ten, but about one magnetic run in fifty ended in another state."}, "notes": ["The hull is built from a list of measured and predicted phases of these elements, in the same method. Most of those were relaxed by a learned potential and then loosely by DFT, which in a few left the potential's cell as it was.", "In our tests the cohesive energies of 22 transition metals missed by 0.4 eV per atom on average, and a compound carries its elements' errors in proportion.", "The states at the Fermi level are averaged over about 0.1 eV.", "A label such as Mn1 counts that element's sites, in the structure's order.", "The formation energy is relative to hcp Sc (ferromagnetic in r²SCAN, unlike the real metal; the moments lower that metal by about 40 meV per Sc atom), antiferromagnetic δ-Mn (lower in r²SCAN than its usual form) and ferromagnetic fcc Ni.", "A non-collinear magnetic order, of which none was calculated, may be lower.", "r²SCAN can give a metal moments that are too large, or that the real one lacks, and can choose the wrong order.", "r²SCAN's large moments on Mn made several metals' volumes over 5% too large in our tests."], "caution": "Some of these results are doubtful; see the notes after them.", "structure": {"cell": {"a": 8.989, "b": 5.065, "c": 5.122, "beta": 124.77}, "sites": [["Sc", "4i", 0.375, 0, 0.6223], ["Mn", "2a", 0, 0, 0], ["Mn", "4e", 0.25, 0.25, 0], ["Ni", "2c", 0, 0, 0.5]], "relaxed_in": "r²SCAN", "before_relaxation": {"source": "a calculated one from the Alexandria database", "space_group": "C2/m", "cell": {"a": 8.274, "b": 5.008, "c": 5.032, "beta": 123.71}, "sites": [["Sc", "4i", 0.3747, 0, 0.6271], ["Mn", "2a", 0, 0, 0], ["Mn", "4e", 0.25, 0.25, 0], ["Ni", "2c", 0, 0, 0.5]]}}, "values": {"formation_energy_eV_per_atom": -0.226, "energy_above_hull_meV_per_atom": 20, "cohesive_energy_eV_per_atom": 3.96, "band_gap_eV": 0.0, "states_at_fermi_level_per_eV_per_atom": 0.89, "unenhanced_sommerfeld_coefficient_mJ_per_K2_per_mol_of_atoms": 2.1, "density_g_per_cm3": 5.43, "volume_Å3_per_atom": 15.97, "magnetic_order": "antiferromagnetic", "kind_of_order_is_decided_in_this_method": true, "net_moment_μB_per_formula_unit": 0.0, "dimensions_of_bonding": 3, "is_polar": false, "nearest_neighbours_Å": {"Mn–Mn": 2.53, "Mn–Ni": 2.56, "Sc–Ni": 2.98}, "neighbours": {"Sc": "3 Ni (2 at 2.98 and 1 at 3.06 Å), 9 Mn at 2.99 to 3.05 Å and 4 Sc (2 at 3.13, 1 at 3.14 and 1 at 3.18 Å)", "Mn1": "2 Ni at 2.56 Å, 4 Mn at 2.58 Å and 6 Sc (4 at 2.99 and 2 at 3.04 Å) [icosahedron]", "Mn2": "4 Mn (2 at 2.53 and 2 at 2.58 Å), 2 Ni at 2.58 Å and 6 Sc (2 at 2.99, 2 at 3.01 and 2 at 3.05 Å) [icosahedron]", "Ni": "6 Mn (2 at 2.56 and 4 at 2.58 Å) and 6 Sc (4 at 2.98 and 2 at 3.06 Å) [icosahedron]"}, "lowest_mixture_of_other_formulas": [{"formula": "ScMn2", "space_group": "Fd-3m", "share_of_atoms": 0.5, "formation_energy_eV_per_atom": -0.138, "structure_is_by_analogy": true}, {"formula": "ScMnNi", "space_group": "Imma", "share_of_atoms": 0.5, "formation_energy_eV_per_atom": -0.353, "structure_is_from": "our own calculations"}], "energy_above_that_mixture_meV_per_atom": 20}, "notes_on_the_results": {"notes": ["DFT reaches this structure both by itself and after a learned potential has taken the relaxation's first steps. No distortion of lower symmetry was looked for, except any that an order of spins or orbitals brings, so the crystal may be unstable against one.", "No other structure of this formula was found to lie lower.", "In its magnetic order, a distortion shifts atoms by up to 0.08 Å, which is averaged out in the structure that is given."]}, "run_times": {"relaxation_and_ground_state": ["The learned potential PET-OMat, first guess at the structure, which DFT may not use (6 atoms): 10 s on 4 vCPUs (AMD EPYC).", "r²SCAN single point, 5 runs (6 atoms, spin-polarised): from 22 s to 2.0 min (both of those: 5×5×5 k-mesh) on 4 vCPUs (AMD EPYC), summing to 5.3 min.", "r²SCAN relaxation, 19 runs (spin-polarised): from 8 s (6 atoms, 150 k-points, 2 steps) to 77 s (12 atoms, 240 k-points, 9 steps) on 16 vCPUs (AMD EPYC), summing to 11 min.", "r²SCAN single point, 6 runs (6 atoms, spin-polarised, light settings): from 19 s to 31 s (both of those: 8×8×8 k-mesh) on 4 vCPUs (AMD EPYC), summing to 2.4 min.", "r²SCAN single point, 40 runs (spin-polarised): from 11 s (6 atoms, 8×8×8 k-mesh, light settings) to 49 s (12 atoms, 500 k-points) on 16 vCPUs (AMD EPYC), summing to 13 min.", "r²SCAN single point with band energies (12 atoms, 480 k-points, bands at 338 k-points, spin-polarised): 69 s on 16 vCPUs (AMD EPYC).", "Together these used 7.4 vCPU-hours."]}}